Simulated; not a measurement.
{"formula": "K2SmYO4", "space_group": "P2/m", "property": "relaxed structure and formation energy", "method": {"name": "r²SCAN", "program": "our DFT code", "known_error": "On compounds of trivalent lanthanides with 4f in the core in our tests, it missed measured volumes by 1.5% and five formation enthalpies by 0.1 eV per atom on average. Its competing phases and elements may have used any of our builds. Put on one zero, their energies agreed within 0.13 meV per atom in nine of ten, but about one magnetic run in fifty ended in another state."}, "notes": ["A learned potential took the relaxation's first steps, and DFT finished it. No distortion of lower symmetry was looked for, except any that an order of spins or orbitals brings, so the crystal may be unstable against one.", "The hull is built from a list of measured and predicted phases of these elements, in the same method. Most of those were relaxed by a learned potential and then loosely by DFT, which in a few left the potential's cell as it was.", "A label such as K1 counts that element's sites, in the structure's order.", "Our list of phases has no other structure of this formula, so none was compared.", "Sm is calculated as trivalent, with its 4f electrons held in the core, so their moment and levels are left out. Its PAW file is pslibrary's, regenerated with an added f projector that was set by agreement with VASP.", "Holding 4f in the core leaves false steps in formation energy from one lanthanide to the next. In our tests against measurement, and relative to La₂O₃, the sesquioxides in plain r²SCAN are bound too weakly by 0.4 eV for each Pr, 0.25 for Nd and 0.1 for Sm, and too strongly by up to 0.1 for Tb to Er and 0.2 for Tm. Gd's and Lu's, with 4f in the valence, are 0.15 and 0.2 too weak on that scale. The steps are smaller in alloys. The energy above the hull mostly cancels these steps. A frozen 4f shell overstates the lanthanides' contraction. In our r²SCAN tests against measured cells, insulators' volumes were typically 2% too large with Pr or Nd and 1 to 2% too small with Dy to Tm, against 0.5% too large with Y, La or Lu. Sm's empty 4f level may really lie below the conduction band, and narrow the gap.", "The gap in r²SCAN is usually too narrow, unless a real 4f level lies inside it."], "structure": {"cell": {"a": 6.077, "b": 3.508, "c": 6.531, "beta": 108.06}, "sites": [["K", "1a", 0, 0, 0], ["K", "1e", 0.5, 0.5, 0], ["Sm", "1f", 0, 0.5, 0.5], ["Y", "1g", 0.5, 0, 0.5], ["O", "2m", 0.2358, 0, 0.6893], ["O", "2n", 0.2764, 0.5, 0.3125]], "relaxed_in": "r²SCAN", "before_relaxation": {"source": "a calculated one from the Alexandria database", "space_group": "P2/m", "cell": {"a": 6.13, "b": 3.54, "c": 6.603, "beta": 108}, "sites": [["K", "1a", 0, 0, 0], ["K", "1e", 0.5, 0.5, 0], ["Sm", "1f", 0, 0.5, 0.5], ["Y", "1g", 0.5, 0, 0.5], ["O", "2m", 0.2346, 0, 0.6882], ["O", "2n", 0.2758, 0.5, 0.313]]}}, "values": {"formation_energy_eV_per_atom": -2.96, "energy_above_hull_meV_per_atom": 4, "band_gap_eV": 4.32, "gap_is_direct": false, "least_direct_gap_eV": 4.36, "density_g_per_cm3": 4.79, "volume_Å3_per_atom": 16.55, "magnetic_order_without_4f_moments": "none", "dimensions_of_bonding": 3, "is_polar": false, "nearest_neighbours_Å": {"Y–O": 2.31, "Sm–O": 2.36, "K–O": 2.78}, "neighbours": {"K1": "6 O at 2.82 Å [KO₆ octahedron, angles 77 to 103°]", "K2": "6 O at 2.78 Å [KO₆ octahedron, angles 77 to 103°]", "Sm": "6 O (4 at 2.36 and 2 at 2.37 Å) [SmO₆ octahedron, angles 82 to 98°]", "Y": "6 O (2 at 2.31 and 4 at 2.32 Å) [YO₆ octahedron, angles 82 to 98°]", "O1": "1 Y at 2.31 Å, 2 Sm at 2.36 Å and 3 K (2 at 2.78 and 1 at 2.82 Å)", "O2": "2 Y at 2.32 Å, 1 Sm at 2.37 Å and 3 K (1 at 2.78 and 2 at 2.82 Å)"}, "shortest_distances_of_other_pairs_Å": {"K–K": 3.51, "Sm–Sm": 3.51, "Y–Y": 3.51, "Sm–Y": 3.51, "K–Sm": 3.71, "K–Y": 3.71}, "lowest_mixture_of_other_formulas": [{"formula": "KSmO2", "space_group": "R-3m", "share_of_atoms": 0.5, "formation_energy_eV_per_atom": -2.912, "structure_is_from": "the Materials Project"}, {"formula": "KYO2", "space_group": "R-3m", "share_of_atoms": 0.5, "formation_energy_eV_per_atom": -3.015, "structure_is_from": "the Materials Project"}], "energy_above_that_mixture_meV_per_atom": 4}, "notes_on_the_results": {"notes": ["Through its 6 O, Sm shares edges with 2 Sm and 4 Y. Through its 6 O, Y shares edges with 4 Sm and 2 Y. That count leaves out K.", "The formation energy is relative to bcc K, rhombohedral Sm, hcp Y (ferromagnetic in r²SCAN, unlike the real metal; the moments lower that metal by about 40 meV per Y atom) and O₂ molecules.", "No moments survive from a start with parallel spins.", "The band gap is indirect, from Γ to the zone-boundary point k = (0.5, 0.5, −0.5). The least direct gap lies at Γ. Here k is in the reciprocal axes of the conventional cell."]}, "run_times": {"relaxation_and_ground_state": ["The learned potential PET-OMat, first guess at the structure, which DFT may not use (8 atoms): 12 s on 4 vCPUs (AMD EPYC).", "Our DFT code, r²SCAN single point, 2 runs (8 atoms): 14 s (72 k-points, spin-polarised) and 19 s (300 k-points) on 4 vCPUs (Intel Xeon).", "Our DFT code, r²SCAN relaxation (8 atoms, 72 k-points, 5 steps): 16 s on 4 vCPUs (Intel Xeon).", "Our DFT code, r²SCAN single point with band energies, 2 runs (8 atoms, 72 k-points): 11 s (bands at 137 k-points) and 11 s (bands at 10 k-points) on 4 vCPUs (Intel Xeon).", "Together these used 5.5 vCPU-minutes."]}}